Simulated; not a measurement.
{"formula": "VS", "space_group": "Cmcm", "property": "band gap", "method": {"name": "HSE06, without phonons or spin–orbit coupling", "program": "dft", "known_error": "In our tests on 44 magnetic insulators of 3d metals, HSE06 missed the measured gap, mostly an edge of absorption, by 0.7 eV on average, and was usually too wide."}, "notes": ["Whether the gap is direct is judged in the zone of the magnetic cell, which is 4 times as large as the crystal's primitive cell and folds its bands.", "HSE06 can open a false gap in a magnetic chalcogenide, pnictide or intermetallic compound of V, Cr, Fe, Co or Ni that is really a metal, or make a real gap far too wide: in one of our tests three times the measured one.", "Excitations within a partly filled d shell can absorb light far below this gap.", "The remaining notes are on the crystal's structure and ground state.", "The crystal's structure is within 0.1 Å of space group P6_3/mmc.", "r²SCAN can choose the wrong magnetic order, or give one to a crystal that really has none."], "caution": "The crystal's structure or ground state is in some doubt; see the notes after the results.", "values": {"band_gap_eV": 2.67, "gap_type": "indirect", "least_direct_gap_eV": 2.76}, "structure": {"cell": {"a": 3.483, "b": 6.154, "c": 5.848}, "sites": [["V", "4a", 0, 0, 0], ["S", "4c", 0, 0.3296, 0.25]], "relaxed_in": "r²SCAN", "starting_structure": "a measured one from the Crystallography Open Database"}, "ground_state": {"method": "r²SCAN", "program": "dft", "energy_above_hull_meV_per_atom": 0, "band_gap_eV": 1.2, "magnetic_order": "antiferromagnetic"}, "notes_on_the_results": {"notes": ["The remaining notes are on the crystal's structure and ground state.", "Its volume ends 11% larger than in the measured structure from which it began, which is beyond the usual error.", "The crystal's relaxation began in space group Pnma with 8 atoms in the primitive cell, and ended within 0.03 Å of the higher symmetry of space group Cmcm.", "In its magnetic order, a distortion shifts atoms by up to 0.09 Å, which is averaged out in the structure that is given."]}, "run_times": {"this_property": ["HSE06 single point with band energies (16 atoms, 36 k-points, bands at 3 k-points, spin-polarised): 3.0 min on 16 vCPUs (AMD EPYC)."]}}